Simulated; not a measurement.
{"formula": "TlPd(SO4)2", "space_group": "P-1", "property": "band gap", "method": {"name": "HSE06, without phonons or spin–orbit coupling", "program": "dft", "known_error": "In our one test on a magnet of a 4d or 5d metal HSE06's gap was about 2 eV wider than the measured one, and in 44 magnetic insulators of 3d metals it missed by 0.7 eV on average."}, "notes": ["Whether the gap is direct is judged in the zone of the magnetic cell, which is twice as large as the crystal's primitive cell and folds its bands.", "Spin–orbit coupling, which is left out, may narrow this gap.", "In our tests on 202 insulators with thallium, it took 0.15 eV off the gap in the median, and up to 1.0.", "The remaining notes are on the crystal's structure and ground state.", "r²SCAN can choose the wrong magnetic order, or give one to a crystal that really has none."], "structure": {"cell": {"a": 4.715, "b": 4.839, "c": 8.842, "alpha": 76.32, "beta": 74.77, "gamma": 61.04}, "sites": [["Tl", "1a", 0, 0, 0], ["Pd", "1h", 0.5, 0.5, 0.5], ["S", "2i", 0.2221, 0.248, 0.2923], ["O", "2i", 0.0977, 0.4815, 0.647], ["O", "2i", 0.2097, 0.9418, 0.3427], ["O", "2i", 0.2849, 0.315, 0.1203], ["O", "2i", 0.4966, 0.2375, 0.3537]], "relaxed_in": "r²SCAN", "starting_structure": "a calculated one from the Alexandria database"}, "values": {"band_gap_eV": 2.34, "gap_type": "indirect", "least_direct_gap_eV": 2.39, "band_gap_with_spin_orbit_eV": null, "sizes_of_the_largest_moments_within_atomic_spheres_μB": {"Pd": 0.64}}, "ground_state": {"method": "r²SCAN", "program": "dft", "energy_above_hull_meV_per_atom": 17, "band_gap_eV": 1.08, "band_gap_with_spin_orbit_eV": 1.07, "magnetic_order": "antiferromagnetic"}, "notes_on_the_results": {"notes": ["HSE06 with spin–orbit coupling isn't set up here for magnets. The change that the coupling makes in r²SCAN would leave a gap of 2.33 eV, but what it does to this partly filled shell there needn't hold in HSE06.", "The remaining notes are on the crystal's structure and ground state.", "The crystal's relaxation began in space group R-3 with 12 atoms in the primitive cell, and didn't keep that symmetry."]}, "run_times": {"this_property": ["HSE06 single point with band energies (24 atoms, 30 k-points, bands at 7 k-points, spin-polarised): 62 s on 16 vCPUs (Intel Xeon)."]}}